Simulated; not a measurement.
{"formula": "Bi2O2(SeO4)", "space_group": "Ccce", "property": "band gap under pressure", "method": {"name": "r²SCAN, from cells of slightly less and more volume with the shape and atoms relaxed, at 0 K", "program": "dft", "known_error": "In our tests of r²SCAN on nine mostly stiff crystals without moments, the gap's dE/d ln V was on average 1.0 eV from the measured one and its dE/dP 7 meV per GPa, though a soft crystal's error per GPa can be many times that."}, "notes": ["The slopes leave out spin–orbit coupling, which can change them.", "The remaining notes are on the crystal's structure and ground state.", "With spin–orbit coupling a gap in r²SCAN is usually too narrow, so it needn't be nearer the real one than the gap without."], "caution": "Some of these results are doubtful; see the notes after them.", "values": {"gap_slope_with_pressure_meV_per_GPa": 1.4, "gap_slope_with_log_volume_eV": -0.16, "least_direct_gap_slope_with_log_volume_eV": -0.12, "hydrostatic_bulk_modulus_GPa": 116}, "structure": {"origin_choice": 2, "cell": {"a": 5.727, "b": 15.221, "c": 5.746}, "sites": [["Bi", "8f", 0, 0.5788, 0.25], ["Se", "4a", 0, 0.25, 0.25], ["O", "8h", 0.25, 0, 0.0116], ["O", "16i", 0.1569, 0.1803, 0.4063]], "relaxed_in": "r²SCAN", "starting_structure": "a guess, made by putting other elements into another crystal's structure, and relaxing or resizing it with learned potentials"}, "ground_state": {"method": "r²SCAN", "program": "dft", "energy_above_hull_meV_per_atom": 9, "band_gap_eV": 2.74, "band_gap_with_spin_orbit_eV": 2.26, "magnetic_order": "none"}, "notes_on_the_results": {"notes": ["With 2% less and more volume (steps of 0.02 in ln V), and the shape and atoms relaxed, the pressure changes by +2.44 and −2.21 GPa, which is a bulk modulus of 116 GPa. Each 1% of volume changes a by 0.35%, b by 0.28% and c by 0.37%.", "The r²SCAN gap changes by 0 meV when squeezed and by −6 meV when stretched, so dE/d ln V is −0.16 eV and dE/dP is 1.4 meV per GPa. The two sides differ, so that slope is rough.", "The least direct gap changes by −1 meV when squeezed and by −5 meV when stretched, so its dE/d ln V is −0.12 eV and its dE/dP is 1.0 meV per GPa. The two sides differ, so that slope is rough.", "Its elastic constants give a hydrostatic bulk modulus of 108 GPa instead, so the modulus and any slopes are rough.", "A slope of under 1 eV in the volume is within the method's error, so even its sign is unsure.", "The remaining notes are on the crystal's structure and ground state.", "Without spin–orbit coupling, a wide gap in r²SCAN of an oxide of Bi is typically within about 10% of the measured edge of absorption."]}, "run_times": {"this_property": ["r²SCAN relaxation in a fixed cell, 6 runs (18 atoms, 160 k-points): from 10 s (1 step) to 21 s (4 steps) on 16 vCPUs (AMD EPYC), summing to 89 s.", "r²SCAN single point with band energies, 3 runs (18 atoms, 36 k-points, bands at 38 k-points): 15 to 17 s each on 4 vCPUs (AMD EPYC), summing to 48 s.", "Together these used 27 vCPU-minutes."]}}